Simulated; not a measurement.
{"formula": "FeOTe", "space_group": "Pmma", "property": "magnetocrystalline anisotropy and orbital moments", "method": {"name": "r²SCAN with spin–orbit coupling, by second variation with a local stand-in for r²SCAN's exchange–correlation kernel in the spins' response", "program": "dft", "known_error": "On 20 ferromagnetic metals in our tests, given their measured structures and orders, it had the measured easy direction for 15 and the anisotropy constant within a factor of two for 10, but another order can reverse its sign."}, "notes": ["These values belong to the calculated collinear order, which may well not be the real one, and another order would have others.", "The finest k-mesh has 2,000 points, with 116 empty bands and a smearing of 0.1 eV.", "In the calculated order, spins are opposed in all of the Fe–Fe pairs at 2.94 Å and in none at 2.97 Å. The real crystal's pattern can be another.", "The remaining notes are on the crystal's structure and ground state.", "Without a U, r²SCAN+rVV10 can turn an insulating oxide or halide with moments into a metal.", "r²SCAN+rVV10 can give a metal moments that are too large, or that the real one lacks, and can choose the wrong order."], "caution": "Some of these results are doubtful; see the notes after them.", "values": {"anisotropy_constant_MJ_per_m3": null}, "structure": {"cell": {"a": 4.43, "b": 5.801, "c": 3.903}, "sites": [["Fe", "2e", 0.25, 0, 0.2468], ["O", "2e", 0.25, 0, 0.7473], ["Te", "2f", 0.25, 0.5, 0.2502]], "relaxed_in": "r²SCAN+rVV10", "starting_structure": "a calculated one from the Alexandria database"}, "ground_state": {"method": "r²SCAN+rVV10", "program": "dft", "energy_above_hull_meV_per_atom": 216, "magnetic_order": "antiferromagnetic"}, "notes_on_the_results": {"notes": ["None of the figures below is given as a value, since it is an oxide or a halide that comes out as a metal, which is often false and then spoils the anisotropy.", "Spin–orbit coupling is added to the collinear state by second variation. In r²SCAN the spin moments within atomic spheres are Fe ±3.41, O ±0.12 μB.", "The easiest direction comes out as c. Spins along a cost 0.41 meV per magnetic atom more, and along b, the hardest, 1.10. The barrier between the first two is K = 1.33 MJ/m³, to within about 0.06 from the k-points and their smearing.", "Orbital moments within atomic spheres, in second variation, with the spins along c and then along a, and positive where parallel to the atom's spin: Fe 0.066 and 0.040 μB.", "The remaining notes are on the crystal's structure and ground state.", "The crystal's structure is within 0.1 Å of space group Cmmm.", "The crystal's relaxation began in space group P4/mmm with 3 atoms in the primitive cell, and didn't keep that symmetry.", "Another structure of this formula, one from Alexandria in space group Pm, lies 72 meV per atom below the crystal.", "Against the structure on which the magnetic orders were first compared, the lowest one's relaxation strains the crystal by up to 6.8%."]}, "run_times": {"this_property": ["r²SCAN single point with force-theorem magnetic anisotropy, 2 runs (12 atoms, 250 k-points, spin-polarised): 69 s and 4.3 min (2,000-point k-mesh for the non-self-consistent bands) on 16 vCPUs (Intel Xeon).", "pymatgen, Ewald sums of magnetic dipoles: 1 s on 4 vCPUs (AMD EPYC).", "Together these used 87 vCPU-minutes."]}}